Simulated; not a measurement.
{"material": "amorphous Zr₆₀Y₄₀ oxide", "family": "amorphous high-κ oxides", "design": {"base": "Y", "second": "Zr", "second_percent": 60, "third": null, "third_percent": 0, "fourth": null, "fourth_percent": 0, "nitrogen": 0}, "nominal_atomic_percent": {"O": 64.29, "Y": 14.29, "Zr": 21.43}, "method": "One cell of this glass, which learned potentials quenched from the melt and DFT then relaxed. One cell's values scatter about the glass's. Springs kept the hot anions from pairing. So fast a quench leaves more disorder than a real glass has, and the composition may really crystallise or unmix. VASP then calculated the cells in r²SCAN+rVV10 at one k-point, without spin. A cell counts as relaxed if no force is over 0.15 eV/Å. A learned potential proposes how the ions follow a strain or a field, and directions in which it slides are pinned. That can leave one cell's modulus a fifth too high. The moduli are Voigt's averages, an upper bound. Neighbours are counted within 1.32 times the cation's usual distance to its three nearest anions, and their means are over the cations. The mean bond length averages each kind of bond's median. The formation energy is from the elements' crystals and molecules, whose runs had their own cutoff and k-meshes, with no correction. The electrons' responses are plain r²SCAN's. The spectrum is of independent electrons on a finer mesh, with the empty bands raised by HSE06's shift. Tauc's line is fitted where α is 30,000 to 200,000 per cm, and no gap is given where it ends well below the cells' lowest transitions. The index is at 633 nm, from ε∞ in a finite field, with that spectrum's dispersion.", "check_against_measurements": {"summary": "Against measurements on dense films and bulk glasses of oxides and oxynitrides, this method's mean error, and its root-mean-square error in a change, were: density 1% low and 5% (45 cases); Young's modulus 18% low and 21% (29 cases); index 1% high and 3% (34 cases); dielectric constant κ 3% low and 37% (76 cases); Tauc gap 13% low and 23% (31 cases, and 1 with no value). Over amorphous materials of all sorts, they were 1% high and 2% for 50 bond lengths, and 1% high and 13% for 53 coordination numbers. No formation energy or thermal conductivity was compared.", "properties": {"density": {"bar": "met", "least_change_taken_as_resolved": "12%"}, "Young's modulus": {"bar": "missed, with an error in a change of 21% (23% among films), against a bar of 11% and 64% for predicting no change", "least_change_taken_as_resolved": "26%"}, "refractive index": {"bar": "missed, with an error in a change of 4.1% among films, against a bar of 3.5% and 19% for predicting no change", "least_change_taken_as_resolved": "7%"}, "dielectric constant κ": {"bar": "missed, with an error in a change of 37% (45% among films), against a bar of 15% and 90% for predicting no change", "least_change_taken_as_resolved": "57%"}, "Tauc gap": {"bar": "missed, with an error in a change of 23%, against a bar of 9% and 39% for predicting no change", "least_change_taken_as_resolved": "26%"}, "mean bond length": {"bar": "missed, with an error in a change of 2.7% among films, against a bar of 2% and 22% for predicting no change", "least_change_taken_as_resolved": "4%"}, "mean coordination number": {"bar": "missed, with an error in a change of 13% (15% among films), against a bar of 10% and 69% for predicting no change", "least_change_taken_as_resolved": "17%"}}}, "known_limit": "In the comparison with measurements, five of nine films with much La or Zr had a calculated κ of 1.6 to 1.8 times the measured one, though two of LaLuO₃ had a third too little. So a rise in κ that comes from adding either may not be real.", "atoms_in_the_cell": {"O": 63, "Y": 14, "Zr": 21}, "density_g_per_cm3": 5.065, "youngs_modulus_gpa": 90.458, "mean_coordination": 6.086, "mean_bond_length_angstrom": 2.183, "formation_energy_ev_per_atom": -3.712, "bulk_modulus_gpa": 95.018, "shear_modulus_gpa": 33.719, "failures": [], "structure_from_the_learned_potential": {"cubic_cell_side_angstrom": 11.104, "positions_angstrom": {"O": [[4.098, 4.881, 1.848], [5.94, 7.042, 10.844], [8.381, 2.48, 0.642], [1.436, 5.835, 10.92], [3.225, 4.65, 7.529], [8.265, 8.194, 10.543], [8.028, 1.135, 9.288], [3.744, 10.063, 0.745], [2.15, 1.514, 7.059], [3.293, 1.85, 1.109], [4.04, 10.152, 8.405], [5.699, 5.86, 8.295], [7.971, 6.505, 6.96], [5.773, 4.06, 6.505], [6.419, 10.378, 2.146], [7.667, 1.745, 4.956], [1.313, 1.44, 9.6], [0.713, 10.269, 5.079], [9.409, 4.162, 3.383], [6.0, 1.783, 1.41], [0.334, 4.226, 5.97], [5.976, 3.712, 3.751], [3.456, 2.835, 4.986], [4.944, 7.874, 6.551], [6.958, 8.656, 8.38], [8.645, 5.297, 9.689], [0.831, 0.238, 1.577], [8.126, 8.022, 2.153], [3.731, 10.111, 5.763], [4.506, 6.012, 4.688], [9.198, 10.551, 0.16], [3.873, 4.693, 10.047], [0.938, 3.831, 1.943], [0.585, 4.792, 8.574], [10.416, 8.07, 6.444], [4.198, 2.154, 9.277], [5.337, 7.663, 2.454], [1.336, 5.555, 3.896], [3.066, 10.586, 3.186], [10.138, 9.804, 8.726], [10.567, 6.981, 9.111], [8.136, 10.562, 7.186], [9.039, 3.225, 7.811], [2.399, 7.533, 5.652], [11.095, 9.098, 2.653], [8.55, 0.736, 2.625], [6.467, 9.352, 4.948], [5.305, 0.783, 3.982], [6.593, 10.26, 10.722], [7.246, 5.043, 1.882], [10.196, 1.09, 6.77], [6.411, 3.596, 9.872], [2.361, 7.537, 8.695], [10.478, 3.362, 10.407], [9.106, 10.13, 4.76], [10.133, 6.301, 1.187], [9.835, 6.77, 4.286], [7.124, 6.383, 4.381], [2.394, 7.887, 2.725], [1.362, 9.846, 7.693], [0.885, 8.864, 11.086], [0.597, 1.851, 4.063], [6.003, 1.296, 6.918]], "Y": [[1.1, 2.091, 0.587], [0.297, 2.64, 7.832], [2.133, 5.736, 1.864], [7.732, 2.95, 2.748], [9.907, 8.62, 0.892], [4.759, 3.316, 0.406], [10.098, 5.82, 7.162], [4.188, 8.441, 4.236], [10.594, 0.053, 3.355], [0.65, 7.865, 4.372], [8.354, 8.067, 5.302], [2.736, 4.928, 5.476], [5.812, 10.071, 7.034], [2.427, 0.731, 4.989]], "Zr": [[4.474, 0.394, 1.945], [7.225, 10.961, 3.996], [2.947, 0.764, 8.678], [0.59, 8.6, 9.167], [2.388, 5.585, 9.133], [6.5, 8.519, 0.914], [4.992, 3.86, 8.432], [7.64, 0.566, 0.717], [5.597, 5.664, 2.949], [1.98, 9.616, 1.627], [5.423, 2.452, 5.183], [3.064, 8.742, 7.144], [10.485, 10.19, 6.626], [6.015, 6.11, 6.265], [0.182, 3.787, 3.871], [7.18, 6.833, 9.322], [8.192, 10.008, 9.336], [8.391, 3.156, 9.853], [8.144, 1.509, 7.039], [10.588, 5.357, 10.499], [8.778, 6.115, 2.716]]}}, "structure_relaxed_by_dft": {"cubic_cell_side_angstrom": 11.097, "positions_angstrom": {"O": [[4.107, 4.887, 1.854], [5.863, 7.105, 10.782], [8.366, 2.499, 0.638], [1.438, 5.852, 10.91], [3.182, 4.585, 7.527], [8.224, 8.191, 10.545], [8.06, 1.153, 9.259], [3.764, 10.029, 0.739], [2.15, 1.501, 7.037], [3.3, 1.837, 1.115], [4.055, 10.107, 8.407], [5.673, 5.824, 8.295], [7.955, 6.47, 6.997], [5.731, 4.049, 6.488], [6.432, 10.374, 2.125], [7.658, 1.744, 4.949], [1.302, 1.459, 9.588], [0.722, 10.249, 5.069], [9.409, 4.169, 3.398], [6.008, 1.786, 1.432], [0.369, 4.223, 5.967], [5.984, 3.725, 3.758], [3.446, 2.828, 4.951], [4.947, 7.87, 6.567], [6.99, 8.651, 8.329], [8.614, 5.298, 9.721], [0.842, 0.221, 1.573], [8.128, 8.029, 2.155], [3.739, 10.12, 5.764], [4.504, 6.023, 4.69], [9.197, 10.539, 0.162], [3.829, 4.605, 10.042], [0.944, 3.833, 1.934], [0.558, 4.793, 8.591], [10.412, 8.091, 6.497], [4.189, 2.081, 9.236], [5.346, 7.669, 2.449], [1.332, 5.557, 3.886], [3.078, 10.555, 3.179], [10.146, 9.831, 8.731], [10.517, 6.987, 9.137], [8.136, 10.581, 7.172], [9.038, 3.279, 7.783], [2.412, 7.519, 5.638], [11.095, 9.071, 2.638], [8.566, 0.753, 2.619], [6.458, 9.356, 4.946], [5.313, 0.77, 3.966], [6.594, 10.284, 10.682], [7.253, 5.064, 1.894], [10.201, 1.116, 6.75], [6.392, 3.564, 9.866], [2.33, 7.508, 8.648], [10.462, 3.37, 10.421], [9.105, 10.116, 4.764], [10.136, 6.299, 1.229], [9.817, 6.772, 4.365], [7.128, 6.393, 4.397], [2.401, 7.878, 2.725], [1.388, 9.873, 7.704], [0.895, 8.862, 11.057], [0.591, 1.837, 4.043], [5.996, 1.324, 6.916]], "Y": [[1.098, 2.081, 0.587], [0.332, 2.651, 7.804], [2.138, 5.75, 1.859], [7.739, 2.955, 2.748], [9.903, 8.594, 0.872], [4.77, 3.313, 0.433], [10.073, 5.777, 7.175], [4.186, 8.46, 4.223], [10.59, 0.033, 3.344], [0.649, 7.858, 4.38], [8.335, 8.08, 5.381], [2.729, 4.93, 5.471], [5.805, 10.088, 7.035], [2.423, 0.727, 4.966]], "Zr": [[4.488, 0.378, 1.94], [7.233, 10.947, 3.98], [2.909, 0.708, 8.659], [0.584, 8.59, 9.14], [2.381, 5.563, 9.124], [6.489, 8.527, 0.897], [4.966, 3.796, 8.423], [7.65, 0.579, 0.702], [5.598, 5.676, 2.956], [1.986, 9.592, 1.613], [5.414, 2.443, 5.166], [3.085, 8.72, 7.142], [10.491, 10.204, 6.631], [5.998, 6.09, 6.27], [0.192, 3.784, 3.862], [7.158, 6.833, 9.302], [8.196, 10.023, 9.315], [8.388, 3.177, 9.845], [8.156, 1.543, 7.023], [10.573, 5.365, 10.519], [8.768, 6.137, 2.765]]}}, "run_times": ["melt and quench on the learned potential PET-MAD-S 1.6 (with VASP's single points, to correct its pressure), 6 runs (98 atoms): 5,860 to 13,284 s each on 4 vCPUs (AMD EPYC).", "r²SCAN+rVV10 relaxation in VASP, 6 runs (98 atoms): 286 to 1,058 s each on 16 vCPUs (AMD EPYC, Intel Xeon).", "r²SCAN response to a field in VASP, 4 runs (98 atoms): 1,063 to 2,286 s each on 16 vCPUs (AMD EPYC, Intel Xeon).", "r²SCAN+rVV10 force constants in VASP, 4 runs (98 atoms): 606 to 839 s each on 16 vCPUs (AMD EPYC, Intel Xeon).", "r²SCAN+rVV10 elastic constants in VASP, 6 runs (98 atoms): 1,017 to 1,591 s each on 16 vCPUs (AMD EPYC).", "HSE06 levels in VASP, 4 runs (98 atoms): 297 to 409 s each on 16 vCPUs (AMD EPYC).", "r²SCAN optical spectrum in VASP, 4 runs (98 atoms): 607 to 1,400 s each on 16 vCPUs (AMD EPYC, Intel Xeon)."]}